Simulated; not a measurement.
{"formula": "CaBiTaO5", "space_group": "Pbca", "property": "electric field gradients and quadrupole couplings", "method": {"name": "r²SCAN", "program": "dft", "known_error": "In our tests on 74 crystals, 83 quadrupole couplings of various elements lay typically 10% from the measured ones, and within 25% four times in five, though small ones can be far off."}, "notes": ["The gradients are for atoms at rest. Vzz is the tensor's principal value of largest size. A coupling is the size of eQVzz/h, for the isotope's tabulated quadrupole moment Q (Stone, IAEA, INDC(NDS)-0833, 2021, and for Bi arXiv:2503.19488). A site's number counts its element's sites in the structure's order. The gradients are calculated with harder PAW data than usual, which can change the gradients at elements other than Bi by about a tenth.", "Spin–orbit coupling is left out, which can move the gradients at and beside Bi and Ta. In our tests it moved some heavy elements' by next to nothing, and Bi's in Bi₂Se₃ by over half.", "The remaining notes are on the crystal's structure and ground state.", "With spin–orbit coupling a gap in r²SCAN is usually too narrow, so it needn't be nearer the real one than the gap without."], "caution": "Some of these results are doubtful; see the notes after them.", "values": {"sites": {"Ca": {"Vzz_1e21_V_per_m2": -2.12, "asymmetry": 0.37, "isotope": "43Ca", "quadrupole_coupling_size_MHz": 2.09, "highest_NQR_line_MHz": 0.441}, "Bi": {"Vzz_1e21_V_per_m2": -55.7, "asymmetry": 0.47, "Vzz_axis": "at 28° to its shortest bond (to O)", "isotope": "209Bi", "quadrupole_coupling_size_MHz": 569, "highest_NQR_line_MHz": 93.0}, "Ta": {"Vzz_1e21_V_per_m2": -20.3, "asymmetry": 0.64, "isotope": "181Ta", "quadrupole_coupling_size_MHz": 1560, "highest_NQR_line_MHz": 320}, "O1": {"Vzz_1e21_V_per_m2": -5.71, "asymmetry": 0.46, "isotope": "17O", "quadrupole_coupling_size_MHz": 3.53, "highest_NQR_line_MHz": 1.02}, "O2": {"Vzz_1e21_V_per_m2": -2.84, "asymmetry": 0.82, "isotope": "17O", "quadrupole_coupling_size_MHz": 1.76, "highest_NQR_line_MHz": 0.479}, "O3": {"Vzz_1e21_V_per_m2": -1.69, "asymmetry": 0.36, "isotope": "17O", "quadrupole_coupling_size_MHz": 1.05, "highest_NQR_line_MHz": 0.307}, "O4": {"Vzz_1e21_V_per_m2": 3.63, "asymmetry": 0.29, "isotope": "17O", "quadrupole_coupling_size_MHz": 2.25, "highest_NQR_line_MHz": 0.664}, "O5": {"Vzz_1e21_V_per_m2": -6.24, "asymmetry": 0.99, "isotope": "17O", "quadrupole_coupling_size_MHz": 3.87, "highest_NQR_line_MHz": 1.02}}}, "structure": {"cell": {"a": 5.482, "b": 16.082, "c": 10.413}, "sites": [["Ca", "8c", 0.0257, 0.069, 0.1342], ["Bi", "8c", 0.0431, 0.7434, 0.145], ["Ta", "8c", 0.0313, 0.5748, 0.8825], ["O", "8c", 0.0911, 0.1758, 0.6918], ["O", "8c", 0.222, 0.6387, -0.0047], ["O", "8c", 0.2158, 0.031, 0.5084], ["O", "8c", 0.2534, 0.5232, 0.7646], ["O", "8c", 0.2461, 0.6683, 0.2761]], "relaxed_in": "r²SCAN", "starting_structure": "a calculated one from the Alexandria database"}, "ground_state": {"method": "r²SCAN", "program": "dft", "energy_above_hull_meV_per_atom": 30, "magnetic_order": "none"}, "notes_on_the_results": {"notes": ["By Löwdin's projections, Bi's p orbital along the axis of Vzz holds 0.66 electrons, and the two across it 0.50 each on average. These counts move charge from anions to cations, so they compare only between sites with like neighbours, and to about 0.03 electron. In our tests an imbalance of under 0.2 electron followed the gradient poorly.", "Where the asymmetry is near 1, Vzz's sign and axis say little.", "The remaining notes are on the crystal's structure and ground state.", "The ground state's band edges weren't searched for again with spin–orbit coupling, so its gap with that may be too wide.", "Without spin–orbit coupling, a wide gap in r²SCAN of an oxide of Bi is typically within about 10% of the measured edge of absorption."]}, "run_times": {"this_property": ["r²SCAN single point with electric field gradients (64 atoms, 48 k-points, 800 eV cutoff): 2.8 min on 16 vCPUs (Intel Xeon).", "r²SCAN single point (64 atoms, 48 k-points): 60 s on 16 vCPUs (Intel Xeon).", "Together these used 61 vCPU-minutes."]}}